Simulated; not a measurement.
{"formula": "RbNaPuF6", "space_group": "P-31c", "property": "effective masses", "method": {"name": "r²SCAN without spin–orbit coupling or phonons, as the bare bands' conductivity masses, averaged over each edge's carriers at 300 K", "program": "The DFT code and BoltzTraP2 26.3.1"}, "notes": ["A carrier's mass is the harmonic mean over directions.", "The distance to the next band is the least at one k-point, among the states within 0.1 eV of the edge.", "The masses are averaged over magnetic domains.", "A density-of-states mass is that of one band with both spins which would hold as many carriers.", "The moments are held in their order, which a real crystal may have lost at 300 K. Another order, even of nearly the same energy, can halve or double a heavy mass.", "Values are capped at 50 mₑ. A heavier mass is only rough, and the interpolation's noise can make it far too light.", "In reality an actinide's 5f bands are much changed by spin–orbit coupling and by correlation, which are left out, so the figures for any edge that is made of them are only a rough guide.", "Coordinates of k are in the reciprocal axes of the conventional cell.", "The remaining notes are on the crystal's structure and ground state.", "A partly filled 5f shell has several states in r²SCAN, and a calculation can end in one that is up to 0.1 eV per atom above the lowest, with another gap and another ranking of the magnetic orders.", "r²SCAN puts the filled 5f levels of plutonium too high and the empty ones too low, so the real gap may be much wider than r²SCAN's, as it was by 1.5 to 2 eV in our tests of three dioxides.", "With spin–orbit coupling a gap in r²SCAN is usually too narrow, so it needn't be nearer the real one than the gap without.", "r²SCAN can choose the wrong magnetic order, or give one to a crystal that really has none."], "caution": "Some of these results are doubtful; see the notes after them.", "values": {"electron_mass_mₑ": "over 50", "electron_masses_by_direction_mₑ": {"in the ab plane": "over 50", "along c": "over 50"}, "electron_density_of_states_mass_mₑ": 25, "effective_density_of_conduction_states_at_300_K_per_cm3": 3.1e+21, "conduction_bottom_at": "near k = (0.21, 0.21, 0.08)", "distance_to_the_next_conduction_band_of_its_spin_eV": 0.0, "distance_to_the_conduction_bottom_of_the_other_spin_eV": 0.95, "hole_mass_mₑ": "over 50", "hole_masses_by_direction_mₑ": {"in the ab plane": "over 50", "along c": "over 50"}, "hole_density_of_states_mass_mₑ": 23, "effective_density_of_valence_states_at_300_K_per_cm3": 2.8e+21, "valence_top_at": "Γ", "distance_to_the_next_valence_band_of_its_spin_eV": 0.0, "distance_to_the_valence_top_of_the_other_spin_eV": 2.75}, "structure": {"cell": {"a": 6.04, "c": 11.546}, "sites": [["Rb", "2b", 0, 0, 0], ["Na", "2c", "1/3", "2/3", 0.25], ["Pu", "2d", "2/3", "1/3", 0.25], ["F", "12i", 0.0177, 0.3799, 0.6498]], "relaxed_in": "r²SCAN", "starting_structure": "a calculated one from the Alexandria database"}, "ground_state": {"method": "r²SCAN", "program": "dft", "energy_above_hull_meV_per_atom": 73, "magnetic_order": "ferromagnetic", "kind_of_order_is_decided_in_this_method": false}, "notes_on_the_results": {"notes": ["Electrons, whose edge lies at a point near k = (0.21, 0.21, 0.08): 180 mₑ in the ab plane and 1200 along c, with a harmonic mean of 250. Their density-of-states mass, that of one band with both spins which would hold as many carriers as all their valleys do, is 24.9 mₑ. At the edge's own wavevector, the next band of its spin lies 0.01 eV higher. Among the states within 0.1 eV of the edge, that vertical distance falls to zero. The other spin's edge lies about 0.95 eV higher.", "Holes, whose edge lies at Γ: 440 mₑ in the ab plane and 770 along c, with a harmonic mean of 510. Their density-of-states mass, that of one band with both spins which would hold as many carriers as all their valleys do, is 23.0 mₑ. At the edge's own wavevector, the next band of its spin lies 0.02 eV lower. Among the states within 0.1 eV of the edge, that vertical distance falls to zero. The other spin's edge lies about 2.75 eV lower.", "The gap of these bands, 1.50 eV, is well under HSE06's, 3.97, so their edges may be other states than the real ones, or have other shapes.", "The interpolation failed our checks on a uniform k-mesh of 144 points, so these masses are from one of 432, with any finer points near the band edges.", "The remaining notes are on the crystal's structure and ground state.", "The ground state's moments on plutonium are the spins alone, without the orbital moments that spin–orbit coupling brings. The real moments on plutonium, and their order, may be quite different, or they may vanish.", "The magnetic order is undecided, since the lowest states are too close to rank with confidence.", "A distortion to a lower symmetry strains the crystal by up to 1.8% and shifts atoms by up to 0.06 Å, which is averaged out in the structure that is given."], "on_the_method": {"known_error": "We have no test on magnets or on bands as narrow as its electrons' and holes', whose masses depend strongly on the functional, and whose real carriers often hop as small polarons."}}, "run_times": {"this_property": ["r²SCAN single point with band energies, 10 runs (18 atoms, 120 k-points, spin-polarised): from 71 s (bands at 1 k-point) to 2.9 min (bands at 320 k-points) on 16 vCPUs, summing to 19 min.", "BoltzTraP2, band interpolation and Boltzmann transport, 2 runs (18 atoms, 10 bands): 4 s (130 irreducible k-points) and 5 s (47 irreducible k-points) on 4 vCPUs (Intel Xeon).", "Together these used 5.0 vCPU-hours."]}}